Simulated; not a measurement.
{"formula": "LiYF4", "space_group": "I4_1/a", "property": "lattice thermal conductivity", "of": {"temperature_K": 600}, "method": {"name": "the phonons' Boltzmann equation with three-phonon, four-phonon and isotope scattering, and wave-like tunnelling between branches, on forces from r²SCAN", "program": "The DFT code, phono3py 4.13 and FourPhonon 1.3, with our own scripts for the force constants", "known_error": "In our test of r²SCAN near 300 K on 7 crystals with such strongly damped phonons, it was typically a factor of 1.4 from the measured value, and mostly too low."}, "notes": ["The conductivity is a mean over directions, for the perfect lattice as it is at 0 K, whether or not that survives to this temperature.", "The force constants were fitted to the forces in 118 randomly displaced supercells, with Born charges found by perturbation theory with r²SCAN.", "The strongest bonds set the cubic forces' share, which says little of a loosely held atom.", "The carriers' medians are weighted by the heat that each mode carries, and that of the free path needn't be the product of the other two. These medians follow whichever modes still carry the heat, so more scattering can raise them.", "Branches are counted from the lowest at each wavevector.", "The phonons' mesh has 810 wavevectors, and a listed mode's share of the heat is that of all its equivalent wavevectors together. The modes nearest Γ also stand for the longer waves that the mesh misses, so their shares, and those of the lowest frequencies, depend on the mesh.", "Tunnelling between branches is in the conductivity, and is left out of the shares of the heat and of the medians.", "Wavevectors q are in the reciprocal axes of the conventional cell.", "The remaining notes are on the crystal's structure and ground state.", "The gap of a halide in r²SCAN is typically 25 to 35% too narrow, by our tests."], "caution": "Some of these results are doubtful; see the notes after them.", "structure": {"origin_choice": 2, "cell": {"a": 5.158, "c": 10.73}, "sites": [["Li", "4a", 0, 0.25, 0.125], ["Y", "4b", 0, 0.25, 0.625], ["F", "16f", 0.1638, 0.0305, 0.794]], "relaxed_in": "r²SCAN", "starting_structure": "a calculated one from the Materials Project"}, "values": {"conductivity_W_per_m_K": 2.9, "conductivity_by_axis_W_per_m_K": {"a": 2.7, "b": 2.7, "c": 3.4}, "isotopically_pure_conductivity_W_per_m_K": 3.0, "conductivity_in_100_nm_grains_W_per_m_K": 2.5, "conductivity_by_axis_within_one_100_nm_grain_W_per_m_K": {"a": 2.3, "b": 2.3, "c": 2.9}, "frequency_below_which_heat_is_carried_in_100_nm_grains_cm-1": {"50%": 70, "90%": 270}, "percent_of_heat_by_the_lowest_three_branches_in_100_nm_grains": 69, "lattice_thermal_diffusivity_mm2_per_s": 0.89, "isochoric_heat_capacity_MJ_per_m3_K": 3.32, "heat_carriers": {"median_free_path_nm": 13, "median_speed_km_per_s": 2.8, "median_lifetime_ps": 3.8, "percent_of_heat_capacity_that_carries_half_the_heat": 0.75}, "frequency_below_which_heat_is_carried_cm-1": {"50%": 58, "90%": 202}, "percent_of_heat_by_frequency_cm-1": {"0 to 50": 40, "50 to 100": 32, "100 to 150": 11, "150 to 200": 7, "200 to 250": 2, "250 to 300": 2, "300 to 350": 2, "over 350": 5}, "percent_of_heat_by_branch": {"1": 29, "2": 22, "3": 24, "4": 3, "5": 4, "6": 2, "7 to 36": 16}, "modes_that_carry_the_most_heat": [{"branch": 1, "at": "q = (1/9, 0, 0)", "equivalent_wavevectors": 4, "frequency_cm-1": 17, "speed_km_per_s": 3.4, "lifetime_ps": 36, "percent_of_heat": 5.2}, {"branch": 3, "at": "q = (1/9, 0, 0)", "equivalent_wavevectors": 4, "frequency_cm-1": 40, "speed_km_per_s": 5.5, "lifetime_ps": 11, "percent_of_heat": 4.1}, {"branch": 3, "at": "q = (1/9, 0, 1/5)", "equivalent_wavevectors": 8, "frequency_cm-1": 56, "speed_km_per_s": 5.7, "lifetime_ps": 5.7, "percent_of_heat": 3.7}, {"branch": 2, "at": "q = (1/9, 0, 1/5)", "equivalent_wavevectors": 8, "frequency_cm-1": 31, "speed_km_per_s": 3.1, "lifetime_ps": 15, "percent_of_heat": 3.0}, {"branch": 2, "at": "q = (1/9, 0, 0)", "equivalent_wavevectors": 4, "frequency_cm-1": 23, "speed_km_per_s": 3.1, "lifetime_ps": 24, "percent_of_heat": 2.9}, {"branch": 3, "at": "q = (0, 0, 1/5)", "equivalent_wavevectors": 2, "frequency_cm-1": 40, "speed_km_per_s": 6.4, "lifetime_ps": 13, "percent_of_heat": 2.6}, {"branch": 1, "at": "q = (1/9, 0, 1/5)", "equivalent_wavevectors": 8, "frequency_cm-1": 25, "speed_km_per_s": 2.8, "lifetime_ps": 16, "percent_of_heat": 2.5}, {"branch": 1, "at": "q = (1/9, 1/9, 0)", "equivalent_wavevectors": 4, "frequency_cm-1": 28, "speed_km_per_s": 3.7, "lifetime_ps": 16, "percent_of_heat": 2.3}], "heat_capacity_weighted_anharmonic_linewidth_percent_of_frequency": 5.2, "cubic_forces_at_classical_thermal_displacements_percent_of_harmonic": 27, "four_phonon_percent_of_heat_carrying_phonons_scattering": 14, "tunnelling_percent_of_conductivity": 23}, "ground_state": {"method": "r²SCAN", "program": "dft", "energy_above_hull_meV_per_atom": 0, "magnetic_order": "none"}, "notes_on_the_results": {"notes": ["The conductivity would be 14% higher without four-phonon scattering, and unchanged in the relaxation-time approximation.", "Our own correction for the longest sound waves, which phono3py's mesh samples poorly, gives 11% of the conductivity.", "The grains' walls are taken to scatter every phonon. The conductivity in grains includes 0.69 W/(m K) of tunnelling, which was calculated again with the walls' scattering added to the modes' widths. The values by axis within one grain include tunnelling.", "Tunnelling isn't calculated again for the mean values without four-phonon scattering and with one isotope of each element, but is held at 0.69 W/(m K).", "By the fitted force constants, the lowest optical mode at Γ is 141 cm⁻¹, moving the atoms mostly perpendicular to c, with 89% of its kinetic energy on F; and the lowest mode of the waves that double the cell, at q = (1/2, 0, 1/2), is 65 cm⁻¹, moving the atoms mostly perpendicular to c, with 49% of its kinetic energy on Y and 48% on F. A mode can be low because its atoms are heavy, so these shares needn't show which atom is held most loosely.", "At 600 K its phonons are strongly damped. Heat then also shifts their frequencies, which is left out, and can change the value by a third or more.", "A separate calculation of its harmonic spectrum, by frozen waves, found no imaginary mode at its own wavevectors.", "The remaining notes are on the crystal's structure and ground state.", "The crystal's relaxation began in space group C2/c with 12 atoms in the primitive cell, and ended within 0.03 Å of the higher symmetry of space group I4_1/a.", "Learned potentials relaxed some other structures of this formula and put them higher, and DFT didn't calculate them, so one may still be lower."]}, "run_times": {"this_property": ["Drawing of randomly displaced supercells: 2 s on 4 vCPUs (AMD EPYC).", "r²SCAN single point, 24 runs (60 atoms): from 6 s to 12 s (both of those: 2×2×2 k-mesh) on 16 vCPUs (AMD EPYC), summing to 3.2 min.", "r²SCAN single point, 98 runs: from 9 s (36 atoms, 2×2×2 k-mesh) to 22 s (60 atoms, 6 k-points) on 4 vCPUs (AMD EPYC), summing to 23 min.", "r²SCAN DFPT permittivity and Born charges with their ground state (12 atoms, 75 k-points, further k-points of its own for the field's response): 8 s on 16 vCPUs (AMD EPYC).", "phono3py and FourPhonon, phonon Boltzmann transport with three-phonon scattering and randomly sampled four-phonon processes, after a fit of force constants to given forces (12 atoms, 810 three-phonon q-points): 3.3 min on 16 vCPUs (AMD EPYC).", "Together these used 3.3 vCPU-hours."]}}